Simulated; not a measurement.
{"formula": "Sr2MnSnO6", "space_group": "P4/mmm", "property": "relaxed structure and formation energy", "method": {"name": "r²SCAN+U (U = 1.7 eV on Mn)", "program": "dft", "known_error": "On oxides and halides with a U in our tests, it missed measured formation enthalpies by 0.03 eV per atom and volumes by 1% on average. Its competing phases and elements may have used one too. Put on one zero, their energies agreed within 0.13 meV per atom in nine of ten, but about one magnetic run in fifty ended in another state."}, "notes": ["A learned potential took the relaxation's first steps, and DFT finished it. No distortion of lower symmetry was looked for, except any that an order of spins or orbitals brings, so the crystal may be unstable against one.", "The values with spin–orbit coupling rest on a further run, with no atom moved and the spins started along c. All the others leave it out.", "The hull is built from a list of measured and predicted phases of these elements, in the same method. Most of those were relaxed by a learned potential and then loosely by DFT, which in a few left the potential's cell as it was.", "The energies of the metals with a U, and of O₂, F₂ and Cl₂, each have a shift that is fitted to measured formation enthalpies.", "A label such as O1 counts that element's sites, in the structure's order.", "The formation energy is relative to fcc Sr (ferromagnetic in r²SCAN, unlike the real metal; the moments lower that metal by about 8 meV per Sr atom), Mn's fitted energy, grey Sn and O₂'s fitted energy.", "Its gap is called direct or indirect in the zone of the magnetic cell, which is twice as large as the crystal's primitive cell and folds its bands.", "In our tests on oxides, the gap in r²SCAN with a U missed measured ones by 0.5 eV on average, and was about as often too wide as too narrow.", "r²SCAN+U can choose the wrong magnetic order, or give one to a crystal that really has none."], "structure": {"cell": {"a": 3.942, "c": 7.879}, "sites": [["Sr", "2g", 0, 0, 0.2349], ["Mn", "1c", 0.5, 0.5, 0], ["Sn", "1d", 0.5, 0.5, 0.5], ["O", "2e", 0, 0.5, 0.5], ["O", "2f", 0, 0.5, 0], ["O", "2h", 0.5, 0.5, 0.2367]], "relaxed_in": "r²SCAN+U (U = 1.7 eV on Mn)", "before_relaxation": {"source": "a calculated one from the Alexandria database", "space_group": "P4/mmm", "cell": {"a": 4.03, "c": 7.983}, "sites": [["Sr", "2g", 0, 0, 0.233], ["Mn", "1c", 0.5, 0.5, 0], ["Sn", "1d", 0.5, 0.5, 0.5], ["O", "2e", 0, 0.5, 0.5], ["O", "2f", 0, 0.5, 0], ["O", "2h", 0.5, 0.5, 0.2394]]}}, "values": {"formation_energy_eV_per_atom": -2.499, "energy_above_hull_meV_per_atom": 62, "band_gap_eV": 0.62, "gap_is_direct": true, "least_direct_gap_eV": 0.62, "density_g_per_cm3": 6.04, "volume_Å3_per_atom": 12.24, "magnetic_order": "antiferromagnetic", "kind_of_order_is_decided_in_this_method": true, "net_moment_μB_per_formula_unit": 0.0, "formation_energy_with_spin_orbit_eV_per_atom": -2.497, "band_gap_with_spin_orbit_eV": 0.61, "dimensions_of_bonding": 3, "is_polar": false, "nearest_neighbours_Å": {"Mn–O": 1.86, "Sn–O": 1.97, "Sr–O": 2.7}, "neighbours": {"Sr": "12 O (4 at 2.70, 4 at 2.79 and 4 at 2.87 Å) [SrO₁₂ cuboctahedron]", "Mn": "6 O (2 at 1.86 and 4 at 1.97 Å) [MnO₆ octahedron]", "Sn": "6 O (4 at 1.97 and 2 at 2.07 Å) [SnO₆ octahedron]", "O1": "2 Sn at 1.97 Å (180° apart) and 4 Sr at 2.87 Å", "O2": "2 Mn at 1.97 Å (180° apart) and 4 Sr at 2.70 Å", "O3": "1 Mn at 1.86 Å, 1 Sn at 2.07 Å (Mn–O–Sn 180°) and 4 Sr at 2.79 Å"}, "shortest_distances_of_other_pairs_Å": {"Sr–Mn": 3.35, "Sr–Sn": 3.48, "Sr–Sr": 3.7, "Mn–Sn": 3.94, "Mn–Mn": 3.94, "Sn–Sn": 3.94}, "lowest_mixture_of_other_formulas": [{"formula": "SrMnO3", "space_group": "C222_1", "share_of_atoms": 0.5, "formation_energy_eV_per_atom": -2.551, "structure_is_from": "the Materials Project"}, {"formula": "SrSnO3", "space_group": "Pnma", "share_of_atoms": 0.5, "formation_energy_eV_per_atom": -2.571, "structure_is_from": "the Materials Project"}], "energy_above_that_mixture_meV_per_atom": 62}, "notes_on_the_results": {"notes": ["Through its 12 O, Sr shares faces with 6 Sr, 4 Mn and 4 Sn, and corners with 12 Sr. Through its 6 O, Mn shares faces with 8 Sr, and corners with 4 Mn (Mn–O–Mn 180°) and 2 Sn. Through its 6 O, Sn shares faces with 8 Sr, and corners with 2 Mn and 4 Sn (Sn–O–Sn 180°).", "Another structure of this formula, one from the Materials Project in space group Fm-3m, lies 20 meV per atom below the crystal. That structure has a formation energy of −2.518 eV per atom and 12.1 Å³ per atom, and is listed with 10 atoms in its primitive cell. On its own mesh of k-points, that structure's gap is 0.8 eV in r²SCAN+U (a full calculation may find another magnetic order, and a gap that differs by about 1 eV).", "Occupations of the d shells' natural orbitals, out of 1 for each spin, with U = 1.7 eV on Mn: Mn, majority 0.99 × 3, 0.48, 0.47 and minority 0.32, 0.28, 0.16 × 2, 0.14."]}, "run_times": {"relaxation_and_ground_state": ["The learned potential PET-OMat, first guess at the structure, which DFT may not use (10 atoms): 8 s on 4 vCPUs (AMD EPYC).", "r²SCAN+U single point, 18 runs (spin-polarised): from 9 s (10 atoms, 64 k-points) to 26 s (20 atoms, 144 k-points, light settings) on 4 vCPUs (AMD EPYC), summing to 4.6 min.", "r²SCAN+U single point, 6 runs (spin-polarised): from 10 s (10 atoms, 810 k-points) to 15 s (10 atoms, 800 k-points) on 16 vCPUs (AMD EPYC), summing to 74 s.", "r²SCAN+U search for the lowest filling of the orbitals (10 atoms, 18 k-points, spin-polarised, light settings): 7 s on 4 vCPUs (AMD EPYC).", "r²SCAN+U relaxation, 4 runs (spin-polarised): from 13 s (20 atoms, 72 k-points, 5 steps) to 22 s (10 atoms, 810 k-points, 5 steps) on 16 vCPUs (AMD EPYC), summing to 72 s.", "r²SCAN+U single point (10 atoms, 216 k-points, light settings): 8 s on 4 vCPUs (AMD EPYC).", "r²SCAN+U single point with band energies, 2 runs (20 atoms, 400 k-points, spin-polarised): 23 s (bands at 8 k-points) and 24 s (bands at 60 k-points) on 16 vCPUs (AMD EPYC).", "r²SCAN+U single point with band energies (20 atoms, 75 k-points, bands at 7 k-points, spin-polarised): 25 s on 4 vCPUs (AMD EPYC).", "r²SCAN+U+SOC single point with band energies (20 atoms, 75 k-points, bands at 7 k-points): 64 s on 16 vCPUs (AMD EPYC).", "Together these used 90 vCPU-minutes."]}}